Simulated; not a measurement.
{"formula": "Ta2CoRh", "space_group": "P4/mmm", "property": "relaxed structure and formation energy", "method": {"name": "r²SCAN", "program": "dft", "known_error": "On magnetic metals in our tests, it missed measured formation enthalpies by 0.08 eV per atom and volumes by 2% on average. Its competing phases and elements may have used any of our builds. Put on one zero, their energies agreed within 0.13 meV per atom in nine of ten, but about one magnetic run in fifty ended in another state."}, "notes": ["A learned potential took the relaxation's first steps, and DFT finished it. No distortion of lower symmetry was looked for, except any that an order of spins or orbitals brings, so the crystal may be unstable against one.", "The values with spin–orbit coupling rest on a further run, with no atom moved and the spins started along c. All the others leave it out.", "The hull is built from a list of measured and predicted phases of these elements, in the same method. Most of those were relaxed by a learned potential and then loosely by DFT, which in a few left the potential's cell as it was.", "In our tests the cohesive energies of 22 transition metals missed by 0.4 eV per atom on average, and a compound carries its elements' errors in proportion.", "The states at the Fermi level are averaged over about 0.1 eV.", "The formation energy is relative to bcc Ta, ferromagnetic fcc Co (lower in r²SCAN than its usual form) and fcc Rh.", "Our list of phases has no other structure of this formula, so none was compared.", "r²SCAN puts the magnetic metals Cr, Fe and Co too low in energy beside many of their compounds, so one that has been made can seem unstable, most of all where that element is among its competing phases. In our tests, the formation energies of CoSb, Co₂P, Zr₂Co, HfCo₂, FeGe, FeSi and Cr₃Si lay about 0.1 to 0.2 eV per atom above measured ones, but those of Pt's alloys with Cr or Fe (CrPt₃, FePt, FePt₃ and Fe₃Pt) lay about as far below.", "r²SCAN can give a metal moments that are too large, or that the real one lacks, and can choose the wrong order."], "values": {"formation_energy_eV_per_atom": -0.297, "energy_above_hull_meV_per_atom": 69, "cohesive_energy_eV_per_atom": 6.82, "band_gap_eV": 0.0, "states_at_fermi_level_per_eV_per_atom": 0.62, "unenhanced_sommerfeld_coefficient_mJ_per_K2_per_mol_of_atoms": 1.46, "density_g_per_cm3": 14.49, "volume_Å3_per_atom": 15.01, "magnetic_order": "antiferromagnetic", "kind_of_order_is_decided_in_this_method": true, "net_moment_μB_per_formula_unit": 0.0, "formation_energy_with_spin_orbit_eV_per_atom": -0.3, "band_gap_with_spin_orbit_eV": 0.0, "states_at_fermi_level_with_spin_orbit_per_eV_per_atom": 0.61, "dimensions_of_bonding": 3, "is_polar": false, "nearest_neighbours_Å": {"Ta–Co": 2.66, "Ta–Rh": 2.78}, "neighbours": {"Ta": "4 Co at 2.66 Å, 4 Rh at 2.78 Å and 5 Ta (4 at 2.89 and 1 at 3.40 Å)", "Co": "8 Ta at 2.66 Å and 4 Co at 2.89 Å [cuboctahedron]", "Rh": "8 Ta at 2.78 Å and 4 Rh at 2.89 Å [cuboctahedron]"}, "shortest_distances_of_other_pairs_Å": {"Co–Rh": 3.59}, "lowest_mixture_of_other_formulas": [{"formula": "TaCo", "space_group": "Pm-3m", "share_of_atoms": 0.5, "formation_energy_eV_per_atom": -0.207, "structure_is_from": "the Materials Project"}, {"formula": "TaRh2", "space_group": "I4_1/amd", "share_of_atoms": 0.3, "formation_energy_eV_per_atom": -0.633, "structure_is_from": "our own calculations"}, {"formula": "Ta3Rh", "space_group": "Pm-3n", "share_of_atoms": 0.2, "formation_energy_eV_per_atom": -0.364, "structure_is_by_analogy": true}], "energy_above_that_mixture_meV_per_atom": 69}, "structure": {"cell": {"a": 2.893, "c": 7.175}, "sites": [["Ta", "2g", 0, 0, 0.2367], ["Co", "1c", 0.5, 0.5, 0], ["Rh", "1d", 0.5, 0.5, 0.5]], "relaxed_in": "r²SCAN", "before_relaxation": {"source": "a calculated one from the Alexandria database", "space_group": "P4/mmm", "cell": {"a": 2.851, "c": 7.408}, "sites": [["Ta", "2g", 0, 0, 0.2362], ["Co", "1c", 0.5, 0.5, 0], ["Rh", "1d", 0.5, 0.5, 0.5]]}}, "run_times": {"relaxation_and_ground_state": ["The learned potential PET-OMat, first guess at the structure, which DFT may not use (4 atoms): 10 s on 4 vCPUs (AMD EPYC).", "r²SCAN single point, 10 runs: from 5 s (4 atoms, 144 k-points, spin-polarised) to 35 s (8 atoms, 720 k-points, spin-polarised) on 4 vCPUs, summing to 2.7 min.", "r²SCAN single point, 2 runs (16 atoms, spin-polarised, light settings): 17 s (144 k-points) and 20 s (180 k-points) on 16 vCPUs (Intel Xeon).", "r²SCAN relaxation (4 atoms, 648 k-points, spin-polarised, 6 steps): 14 s on 4 vCPUs (AMD EPYC).", "r²SCAN relaxation, 4 runs (spin-polarised): from 12 s (8 atoms, 300 k-points, 5 steps) to 53 s (8 atoms, 320 k-points, 6 steps) on 16 vCPUs (Intel Xeon), summing to 1.9 min.", "r²SCAN single point with band energies (8 atoms, 720 k-points, bands at 186 k-points, spin-polarised): 21 s on 16 vCPUs (Intel Xeon).", "r²SCAN single point with density of states (8 atoms, 144 k-points, 1,152-point k-mesh for the density of states, spin-polarised): 19 s on 4 vCPUs (AMD EPYC).", "r²SCAN+SOC single point with density of states (8 atoms, 144 k-points, 1,152-point k-mesh for the density of states): 35 s on 16 vCPUs (Intel Xeon).", "Together these used 70 vCPU-minutes."]}}